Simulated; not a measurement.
{"formula": "Zr4PtN2", "space_group": "Cmcm", "property": "electric field gradients and quadrupole couplings", "method": {"name": "r²SCAN", "program": "dft", "known_error": "In our tests on 74 crystals, 83 quadrupole couplings of various elements lay typically 10% from the measured ones, and within 25% four times in five, though small ones can be far off."}, "notes": ["The gradients are for atoms at rest. Vzz is the tensor's principal value of largest size. A coupling is the size of eQVzz/h, for the isotope's tabulated quadrupole moment Q (Stone, IAEA, INDC(NDS)-0833, 2021). A site's number counts its element's sites in the structure's order.", "Spin–orbit coupling is left out, which can move the gradients at and beside Pt. In our tests it moved some heavy elements' by next to nothing, and Bi's in Bi₂Se₃ by over half."], "caution": "Some of these results are doubtful; see the notes after them.", "values": {"sites": {"Zr1": {"Vzz_1e21_V_per_m2": 3.69, "asymmetry": 0.33, "isotope": "91Zr", "quadrupole_coupling_size_MHz": 15.7, "highest_NQR_line_MHz": 4.61}, "Zr2": {"Vzz_1e21_V_per_m2": 3.95, "asymmetry": 0.09, "isotope": "91Zr", "quadrupole_coupling_size_MHz": 16.8, "highest_NQR_line_MHz": 5.03}, "Zr3": {"Vzz_1e21_V_per_m2": 2.74, "asymmetry": 0.47, "isotope": "91Zr", "quadrupole_coupling_size_MHz": 11.7, "highest_NQR_line_MHz": 3.37}, "Pt": {"Vzz_1e21_V_per_m2": null}, "N": {"Vzz_1e21_V_per_m2": 0.39, "asymmetry": 0.36, "Vzz_axis": "along a", "isotope": "14N", "quadrupole_coupling_size_MHz": 0.194, "highest_NQR_line_MHz": 0.163}}}, "structure": {"cell": {"a": 3.352, "b": 11.141, "c": 11.814}, "sites": [["Zr", "4a", 0, 0, 0], ["Zr", "4c", 0, 0.4236, 0.25], ["Zr", "8f", 0, 0.2645, 0.6063], ["Pt", "4c", 0, 0.1113, 0.25], ["N", "8f", 0, 0.3667, 0.0603]], "relaxed_in": "r²SCAN", "starting_structure": "a calculated one from the Alexandria database"}, "ground_state": {"method": "r²SCAN", "program": "dft", "energy_above_hull_meV_per_atom": 28, "magnetic_order": "none"}, "notes_on_the_results": {"notes": ["In 10²¹ V/m², Vzz comes out as +29.4 (asymmetry 0.68) at Pt. That isn't given as a value, since it's what is left of large parts that cancel, on which our codes have disagreed.", "By Löwdin's projections, N's p orbital along the axis of Vzz holds 1.40 electrons, and the two across it 1.41 each on average. These counts move charge from anions to cations, so they compare only between sites with like neighbours, and to about 0.03 electron. In our tests an imbalance of under 0.2 electron followed the gradient poorly.", "At Zr1, Zr2 and Zr3, a coarser mesh of k-points may change the gradient by up to a quarter, or by 0.04 × 10²¹ V/m² where it is small."]}, "run_times": {"this_property": ["r²SCAN single point with electric field gradients, 2 runs (14 atoms): 12 s (450 k-points) and 20 s (882 k-points) on 16 vCPUs (AMD EPYC).", "r²SCAN single point (14 atoms, 450 k-points): 17 s on 16 vCPUs (AMD EPYC).", "Together these used 13 vCPU-minutes."]}}